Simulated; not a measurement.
{"formula": "Ba2Au6AlGe", "space_group": "Immm", "property": "orbital make-up of the electronic states", "method": {"name": "r²SCAN, with Löwdin's projections of the states", "program": "our DFT code", "known_error": "In our tests on 61 crystals, our DFT code and VASP agreed within 0.05 eV on a centre and 1 point on a share nine times in ten, but another choice of orbitals often changes a share by 10 to 60% of itself, and typically moves a centre by 0.1 eV, or by 0.3 for an early metal's d and 0.7 for a metal's p."}, "notes": ["Our DFT code projects the states on free atoms' orbitals, made orthogonal by Löwdin's method, and our own script averages over energy, so counts and shares are approximate.", "A shell's centre is the mean energy of the middle 80% of its filled states, over all its element's atoms, and its marks are the means around their 10% and 90% points. Its count includes its share of the bonds, so a formally empty shell has one too.", "Energies are from the Fermi level, and states are counted down to −12 eV, or −17 for Ba 5p, Al 3p, Ge 4s and Ge 4p. A shell may have gaps between its marks, so its centre is a mean and needn't be a level. Weight in a distant band can pull a mark far out, and the centre too.", "Densities of states are of both spins, and are converged to about 5%, except beside narrow peaks and in dips. Those at the Fermi level are averaged over about 0.1 eV, so beside a steep edge they take in its tail.", "The rest of the states lies in shells that aren't named, such as most elements' outer s, or in no orbital, as between the atoms. Most metals' empty p shells aren't projected on, so their neighbours' counts and shares take in part of that weight.", "The empty d shell of Ba is projected on for the shares, and not for the counts.", "The d shell of Ba is wide enough to take in part of the neighbours' states, so its weight at the Fermi level can be too high.", "These states are calculated without spin–orbit coupling, which would split Au 5d and Ba 5p."], "values": {"filled_shells": {"Ba 5p": {"electrons_per_atom": 6.0, "centre_eV": -14.23, "lower_mark_eV": -14.3, "upper_mark_eV": -14.1}, "Au 5d": {"electrons_per_atom": 9.8, "centre_eV": -4.68, "lower_mark_eV": -6.0, "upper_mark_eV": -3.7}, "Al 3p": {"electrons_per_atom": 2.9, "centre_eV": -3.4, "lower_mark_eV": -6.6, "upper_mark_eV": -0.6}, "Ge 4s": {"electrons_per_atom": 1.6, "centre_eV": -9.35, "lower_mark_eV": -10.8, "upper_mark_eV": -2.4}, "Ge 4p": {"electrons_per_atom": 3.4, "centre_eV": -3.84, "lower_mark_eV": -7.0, "upper_mark_eV": -0.8}}, "states_at_the_fermi_level_per_eV_per_atom": 0.3, "mean_states_per_eV_per_atom_in_ranges_from_the_fermi_level": {"−1.5 to 0 eV": 0.25, "−0.3 to 0 eV": 0.3, "0 to 0.3 eV": 0.35, "0 to 1.5 eV": 0.46}, "shares_at_the_fermi_level_percent": {"Ba 5d": 27, "Ge 4p": 12, "Al 3p": 11, "Au 5d": 10, "Ge 4s": 2, "the rest": 37}, "states_at_the_fermi_level_per_eV_per_atom_of_its_element": {"Ba 5d": 0.42, "Au 5d": 0.05, "Al 3p": 0.35, "Ge 4s": 0.069, "Ge 4p": 0.38}}, "structure": {"cell": {"a": 7.005, "b": 7.011, "c": 10.248}, "sites": [["Ba", "4i", 0, 0, 0.212], ["Au", "4j", 0.5, 0, 0.2479], ["Au", "8n", 0.2993, 0.296, 0], ["Al", "2b", 0, 0.5, 0.5], ["Ge", "2d", 0.5, 0, 0.5]], "relaxed_in": "r²SCAN", "starting_structure": "a calculated one from the Alexandria database"}, "ground_state": {"method": "r²SCAN", "program": "our DFT code", "energy_above_hull_meV_per_atom": 91, "magnetic_order": "none"}, "notes_on_the_results": {"notes": ["Within 1.5 eV of the Fermi level the density of states, per eV and atom and averaged over about 0.1 eV, is highest (0.59) at +1.00 eV. Within 1.5 eV of the Fermi level it is lowest (0.21) at the lower end of that range."]}, "run_times": {"this_property": ["Our DFT code, r²SCAN single point with density of states, 2 runs (10 atoms, 7×7×7 k-mesh, 13×13×13 k-mesh for the density of states): 1.7 min each on 16 vCPUs (Intel Xeon).", "Of these, the runs added for the analysis of the shells (methods run: r²SCAN) used 28 vCPU-minutes.", "Of these, the runs added for the analysis of the Fermi level (methods run: r²SCAN) used 28 vCPU-minutes.", "A calculation may also rest on runs that weren't added for it."]}}